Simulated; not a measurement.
{"formula": "CaFeO3", "space_group": "Pnma", "property": "relaxed structure and formation energy", "method": {"name": "r²SCAN", "program": "dft", "known_error": "On oxides and halides in our tests, it missed measured formation enthalpies by 0.07 eV per atom and volumes by 1% on average. Its competing phases and elements may have used any of our builds. Put on one zero, their energies agreed within 0.13 meV per atom in nine of ten, but about one magnetic run in fifty ended in another state."}, "notes": ["A learned potential took the relaxation's first steps, and DFT finished it. No distortion of lower symmetry was looked for, except any that an order of spins or orbitals brings, so the crystal may be unstable against one.", "The hull is built from a list of measured and predicted phases of these elements, in the same method. Most of those were relaxed by a learned potential and then loosely by DFT, which in a few left the potential's cell as it was.", "In our tests the cohesive energies of 22 transition metals missed by 0.4 eV per atom on average, and a compound carries its elements' errors in proportion.", "The states at the Fermi level are averaged over about 0.1 eV.", "A label such as O1 counts that element's sites, in the structure's order.", "The measured crystal that matches it was made under high pressure, and may be only metastable at normal pressure.", "The formation energy is relative to fcc Ca, ferromagnetic bcc Fe and O₂ molecules.", "A non-collinear magnetic order, of which none was calculated, may be lower.", "Without a U, r²SCAN can turn an insulating oxide or halide with moments into a metal.", "r²SCAN can give a metal moments that are too large, or that the real one lacks, and can choose the wrong order."], "caution": "Some of these results are doubtful; see the notes after them.", "structure": {"cell": {"a": 5.323, "b": 7.482, "c": 5.287}, "sites": [["Ca", "4c", 0.0361, 0.25, 0.4933], ["Fe", "4a", 0, 0, 0], ["O", "4c", 0.4895, 0.25, 0.564], ["O", "8d", 0.2153, 0.5335, 0.7152]], "relaxed_in": "r²SCAN", "before_relaxation": {"source": "a measured one from the Crystallography Open Database", "space_group": "Pnma", "cell": {"a": 5.352, "b": 7.54, "c": 5.326}, "sites": [["Ca", "4c", 0.0335, 0.25, 0.494], ["Fe", "4a", 0, 0, 0], ["O", "4c", 0.4896, 0.25, 0.5665], ["O", "8d", 0.2134, 0.5334, 0.7137]]}}, "values": {"formation_energy_eV_per_atom": -2.275, "energy_above_hull_meV_per_atom": 0, "cohesive_energy_eV_per_atom": 5.33, "band_gap_eV": 0.0, "states_at_fermi_level_per_eV_per_atom": 0.18, "unenhanced_sommerfeld_coefficient_mJ_per_K2_per_mol_of_atoms": 0.43, "density_g_per_cm3": 4.54, "volume_Å3_per_atom": 10.53, "magnetic_order": "ferromagnetic", "kind_of_order_is_decided_in_this_method": false, "net_moment_μB_per_formula_unit": 3.88, "dimensions_of_bonding": 3, "is_polar": false, "nearest_neighbours_Å": {"Fe–O": 1.9, "Ca–O": 2.35}, "neighbours": {"Ca": "10 O (8 at 2.35 to 2.60 and 2 at 2.93 to 2.96 Å) [2 more O at 3.13 Å]", "Fe": "6 O (2 at 1.90 and 4 at 1.91 Å) [FeO₆ octahedron]", "O1": "2 Fe at 1.90 Å (159° apart) and 4 Ca (2 at 2.35 to 2.44 and 2 at 2.93 to 2.96 Å)", "O2": "2 Fe at 1.91 Å (158° apart) and 3 Ca (1 at 2.37, 1 at 2.56 and 1 at 2.60 Å)"}, "shortest_distances_of_other_pairs_Å": {"Ca–Fe": 3.1, "Ca–Ca": 3.7, "Fe–Fe": 3.74}, "lowest_mixture_of_other_formulas": [{"formula": "Ca2Fe3O8", "space_group": "P-1", "share_of_atoms": 0.52, "formation_energy_eV_per_atom": -2.077, "structure_is_from": "the Materials Project"}, {"formula": "Ca3Fe2O7", "space_group": "Cmc2_1", "share_of_atoms": 0.48, "formation_energy_eV_per_atom": -2.434, "structure_is_from": "the Materials Project"}], "energy_above_that_mixture_meV_per_atom": -27}, "measured": ["Measured at an unlisted temperature: a = 5.352 Å, b = 7.540 Å and c = 5.326 Å (Takeda et al., Solid State Sciences 2, 673, 2000; COD 1526751). That crystal was made under high pressure. The relaxed volume is 2.0% smaller. In the measured cell, the relaxed fractional coordinates put every atom within 0.02 Å of its measured place."], "notes_on_the_results": {"notes": ["Through its 10 O, Ca shares faces with 2 Ca and 4 Fe, edges with 4 Ca and 4 Fe, and corners with 8 Ca. Through its 6 O, Fe shares faces with 4 Ca, edges with 4 Ca, and corners with 6 Fe (Fe–O–Fe 158 to 159°).", "Learned potentials relaxed some other structures of this formula and put them higher, and DFT didn't calculate them, so one may still be lower. The nearest is in space group Pm-3m, and is estimated to lie about 30 meV per atom higher.", "The relaxed crystal is itself among the listed phases, one from the Materials Project, and the Materials Project or the COD lists a sample in its space group.", "The magnetic order is undecided, since the lowest states are too close to rank with confidence.", "It has no gap, as the valence and conduction bands overlap, by at least 0.50 eV."]}, "run_times": {"relaxation_and_ground_state": ["The learned potential PET-OMat, first guess at the structure, which DFT may not use (20 atoms): 10 s on 4 vCPUs (Intel Xeon).", "r²SCAN single point, 12 runs (spin-polarised): from 5 s (20 atoms, 54 k-points) to 86 s (40 atoms, 240 k-points) on 16 vCPUs, summing to 7.2 min.", "r²SCAN single point, 14 runs: from 15 s (20 atoms, 160 k-points, spin-polarised, light settings) to 4.0 min (40 atoms, 80 k-points, spin-polarised, light settings) on 4 vCPUs, summing to 20 min.", "r²SCAN single point, 3 runs (spin-polarised): from 3 s (40 atoms, 96 k-points, light settings) to 6 s (40 atoms, 240 k-points) on one H100 GPU, summing to 12 s.", "r²SCAN relaxation, 3 runs (spin-polarised): from 4 s (20 atoms, 200 k-points, 6 steps) to 5 s (40 atoms, 96 k-points, 5 steps) on one H100 GPU, summing to 13 s.", "r²SCAN relaxation, 4 runs (spin-polarised): from 37 s (40 atoms, 100 k-points, 5 steps) to 92 s (40 atoms, 96 k-points, 6 steps) on 16 vCPUs, summing to 4.5 min.", "r²SCAN single point with band energies, 4 runs (20 atoms, 480 k-points, spin-polarised): from 27 s to 67 s (both of those: bands at 293 k-points) on 16 vCPUs, summing to 2.5 min.", "r²SCAN single point with band energies (20 atoms, 480 k-points, bands at 51 k-points, spin-polarised): 66 s on 4 vCPUs (AMD EPYC 9R45).", "r²SCAN single point with band energies (20 atoms, 480 k-points, bands at 35 k-points, spin-polarised): 4 s on one H100 GPU.", "Together these used 5.2 vCPU-hours and 30 s of an H100."]}}